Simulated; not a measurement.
{"subject": "A step of wet etching: the B–F bond of [BF₃–F]⁻, attacked in water by water, helped by HF, with 3 further water molecules", "context": "The molecule can be a dissolved product of etching. The etchant is met in dilute HF. Clusters and etchants are crossed systematically, so this needn't be a workable etch, and one step's rate isn't a film's etch rate.", "cluster_smiles": "F[B-:1](F)(F)[F:2]", "etchant_smiles": "[OH2:3].F", "numbered_atoms": "1 is the centre, 2 leaves it, and 3 or an atom like it attacks. Protons on N, O, S and halogens are free to move, so the names are of the starting forms.", "total_charge": -1, "method": {"search": "A learned potential (OrbMol-v2), with a correction for the solvent that we fitted to DFT, searched at random for the complexes, intermediates and saddles, with protons passing directly or by way of the other molecules. It kept only paths on which the named etchant breaks the named bond, though a water may bind the centre too, and which leave the cluster's other bonds whole. So an attack by another of the molecules, on another bond or on a capping group may be faster. Most of that search ran on a quicker network that we taught to copy the potential, which then refined the lowest. All structures are closed shells, so no path by way of radicals, or of the solid's own electrons and holes, was searched.", "structures_and_vibrations": "B3LYP-D4 in PySCF, in a C-PCM continuum of water with SMD's radii (but at least 2 Å for metals), then converged the lowest candidates, followed each saddle downhill to both its ends by relaxations in short steps, and gave the vibrations, by differences of its forces. Its basis is def2-SVP on H to F, and def2-TZVP on heavier atoms without the main groups' f functions, with diffuse functions on N, chalcogens and halogens. Every structure, vibration and energy here is from DFT or beyond. ", "energies": "Final energies are single points by PySCF, in the def2-TZVPD basis with density fitting, in SMD's continuum of water at 25 °C, with SMD18's radii for Br and I and at least 2 Å for each metal. Elements past Kr have def2's scalar-relativistic core potentials, and there is no other relativity, no spin–orbit coupling and no counterpoise correction. The second continuum is C-PCM, with 1.2 times the van der Waals radii (1.32 Å for H, and at least 2.4 Å for metals) and no surface tensions. The values in a vacuum are on the same structures. There most ions with two or more negative charges don't bind their last electrons, which only the basis holds in. CCSD(T) is a composite estimate of its basis limit in a vacuum, with ωB97M-V's solvation energy added: Hartree–Fock in quadruple zeta, MP2's correlation extrapolated from triple and quadruple zeta (both by PySCF), and Psi4's DLPNO-CCSD(T) less its local MP2 in triple zeta, with its normal cut-offs, but for a tight one on pairs and looser ones on triples. The bases are jun-cc-pV(n+d)Z for H, B to F and Al to Cl, cc-pwCVnZ for the d block, and aug-cc-pwCVnZ less its highest diffuse shell for the heavier p block, with core potentials from Cu on. The d block's outer cores and the heavier p block's d shells are correlated, and other cores are frozen. On 14 small reactions of ours, the local approximation was 0.014 eV (0.6% of their mean size) from canonical CCSD(T) on average, and at most 0.04 eV (3%), and bound every complex a little too weakly.", "charges_and_bond_orders": "Charges, Wiberg's bond orders (both in intrinsic atomic orbitals) and frontier levels are ωB97M-V's in SMD. Atoms are numbered by their lines in that point's own structure, and angles are in degrees.", "free_energies": "A free energy adds to each method's energy the zero-point and thermal terms of a rigid rotor and harmonic oscillator, with Grimme's free-rotor entropy for soft modes, at 1 mol/L. Each state is the lowest arrangement that was found for it, with no symmetry number or entropy of conformers, so values are for one bond. Changes of conformer and of hydrogen bonds, the moves of protons away from an intermediate's centre or within the reactants' and products' complexes, and a metal's uptake of water are all taken to be fast.", "barriers_and_rates": "The barrier is the largest rise in free energy along the path, from the separate reactants, their complex, or any intermediate that is reached before that rise's top. B3LYP-D4, with estimated thermal terms, judges which minima off the path are so reached. But where such a minimum seemed deep enough to raise the barrier, and its way in lay within about 30 kJ/mol of that top, ωB97M-V at 25 °C settles it for all methods. Every method's barrier is along the path that is lowest by ωB97M-V, which needn't be its own lowest. Rates are Eyring's, with no tunnelling or recrossing. The continuum is that of pure water at 25 °C at every temperature, which is a rough stand-in for a hot or concentrated bath, and its own entropy is counted in the energy. Bringing molecules together costs a gas's entropy here, so a barrier from the separate reactants probably grows too fast with temperature, by roughly 15 kJ/mol in 100 K, and these rates give no reliable activation energy."}, "known_errors": "These calculations missed their check against measurements, in every method. On 31 measured rates of molecules in water, ωB97M-V's barriers are 13 kJ/mol (17%) off on average, which is over a hundredfold in rate. It orders 49 of 53 clearly different pairs of molecules' rates rightly, but its differences are about as far off as the measured ones are large. Against 19 etch rates of Si, Ge and their compounds, each taken as one site's barrier, it's 27 kJ/mol (30%) off, and orders only 16 of 21 clear pairs rightly, so it doesn't predict selectivities. Its 22 activation energies are 30 kJ/mol (51%) too low on average. No molecule tested an oxidation, fluoride's attack on Si, or any bond of Si or Ge but Si–O, and nothing tested HfO₂, ZrO₂, a low-k film or any III–V compound but AlN. For four reactions of fluoroborates, ωB97M-V's barriers are 16 kJ/mol (17%) off on average. Water's own path also runs in such a bath, so a barrier above water's doesn't mean that this etchant slows the step. In our own tests, three new searches in place of the one, with an earlier and less thorough way of following them up, moved 102 barriers by 4 kJ/mol (6%) on average, 13 of them by over 10, and by at most 26. Converging and vibrating the structures again in a triple-zeta basis on every atom moved 21 smaller cases' barriers by 1.2 kJ/mol (1.4%) on average, and by at most 4. The forces leave out the grid's response. Adding it, on a finer grid, moved 34 structures' free energies by 0.3 kJ/mol on average (0.4% of a typical barrier), and by at most 3.", "separate_reactants": {"about": "The zero of every level is the cluster alone at 1 mol/L, and the etchant together with its waters at 1 mol/L, each in the continuum.", "cluster": {"centre": "B2", "centre's_charge": 1.15, "centre's_neighbours": [{"atoms": "B2–F5", "group": "F, which leaves", "length_ang": 1.411, "bond_order": 0.71, "charge": -0.54, "hydrogen_bonds_accepted": 0}, {"atoms": "B2–F1", "group": "F", "length_ang": 1.411, "bond_order": 0.71, "charge": -0.54, "hydrogen_bonds_accepted": 0, "angle_from_the_leaving_atom": 109}, {"atoms": "B2–F3", "group": "F", "length_ang": 1.411, "bond_order": 0.71, "charge": -0.54, "hydrogen_bonds_accepted": 0, "angle_from_the_leaving_atom": 109}, {"atoms": "B2–F4", "group": "F", "length_ang": 1.411, "bond_order": 0.71, "charge": -0.54, "hydrogen_bonds_accepted": 0, "angle_from_the_leaving_atom": 109}], "highest_filled_eV": -12.629, "lowest_empty_eV": 0.812}, "etchant_with_its_waters": {"molecules": "HF + 4 H₂O", "highest_filled_eV": -11.544, "imaginary_modes_counted_as_real_per_cm": ["13i"]}}, "mechanism": "direct: no adduct of the new group was found to lie on the path", "lowest_path_found": [{"point": "the reactants' complex", "molecules": "BF₄⁻ + HF + 4 H₂O", "free_energy_at_25_C_kJ_per_mol": {"ωB97M-V": 26.4, "PBE0-D3(BJ)": 26.5, "r²SCAN-D4": 21.3, "LC-ωPBE-D3(BJ)": 31.6, "CCSD(T)": 28.6, "ωB97M-V in C-PCM": 28.5}, "energy_without_thermal_terms_by_ωB97M-V_kJ_per_mol": -27.9, "centre": "B2", "centre's_charge": 1.13, "centre's_neighbours": [{"atoms": "B2–F5", "group": "F, which leaves", "length_ang": 1.422, "bond_order": 0.69, "charge": -0.51, "hydrogen_bonds_accepted": 1}, {"atoms": "B2–F1", "group": "F", "length_ang": 1.401, "bond_order": 0.73, "charge": -0.52, "hydrogen_bonds_accepted": 0, "angle_from_the_leaving_atom": 109}, {"atoms": "B2–F3", "group": "F", "length_ang": 1.4, "bond_order": 0.73, "charge": -0.52, "hydrogen_bonds_accepted": 0, "angle_from_the_leaving_atom": 109}, {"atoms": "B2–F4", "group": "F", "length_ang": 1.418, "bond_order": 0.7, "charge": -0.51, "hydrogen_bonds_accepted": 1, "angle_from_the_leaving_atom": 109}]}, {"point": "saddle 1", "what": "Between the two ends of its descents, B2–O9 forms, B2–F5 breaks, H13 moves from F7 to F5, H14 moves from O8 to O6 and H17 moves from O9 to O8.", "unstable_mode_per_cm": "238i", "that_mode_mostly_changes": ["B2–O9", "B2–F5"], "free_energy_at_25_C_kJ_per_mol": {"ωB97M-V": 139.0, "PBE0-D3(BJ)": 146.6, "r²SCAN-D4": 134.0, "LC-ωPBE-D3(BJ)": 151.9, "CCSD(T)": 144.6, "ωB97M-V in C-PCM": 139.8}, "energy_without_thermal_terms_by_ωB97M-V_kJ_per_mol": 96.7, "centre": "B2", "centre's_charge": 1.15, "centre's_neighbours": [{"atoms": "B2–F5", "group": "FH, which leaves", "length_ang": 2.306, "bond_order": 0.15, "charge": -0.59, "hydrogen_bonds_accepted": 0}, {"atoms": "B2–F1", "group": "F", "length_ang": 1.336, "bond_order": 0.84, "charge": -0.44, "hydrogen_bonds_accepted": 0, "angle_from_the_leaving_atom": 90}, {"atoms": "B2–F3", "group": "F", "length_ang": 1.332, "bond_order": 0.85, "charge": -0.45, "hydrogen_bonds_accepted": 0, "angle_from_the_leaving_atom": 90}, {"atoms": "B2–F4", "group": "F", "length_ang": 1.332, "bond_order": 0.85, "charge": -0.45, "hydrogen_bonds_accepted": 0, "angle_from_the_leaving_atom": 90}, {"atoms": "B2–O9", "group": "OH₂", "length_ang": 2.406, "bond_order": 0.14, "charge": -0.77, "hydrogen_bonds_accepted": 0, "angle_from_the_leaving_atom": 178}], "other_changing_bonds": [{"atoms": "F5–H13", "length_ang": 1.108, "bond_order": 0.44}, {"atoms": "F7–H13", "length_ang": 1.177, "bond_order": 0.38}]}, {"point": "the products' complex", "molecules": "BHOF₃⁻ + 2 HF + 3 H₂O", "free_energy_at_25_C_kJ_per_mol": {"ωB97M-V": 48.3, "PBE0-D3(BJ)": 42.5, "r²SCAN-D4": 35.7, "LC-ωPBE-D3(BJ)": 49.1, "CCSD(T)": 56.2, "ωB97M-V in C-PCM": 51.1}, "energy_without_thermal_terms_by_ωB97M-V_kJ_per_mol": -4.7, "centre": "B2", "centre's_charge": 1.08, "centre's_neighbours": [{"atoms": "B2–F5", "group": "FH, which leaves", "length_ang": 4.817, "bond_order": 0, "charge": -0.58, "hydrogen_bonds_accepted": 1}, {"atoms": "B2–F1", "group": "F", "length_ang": 1.412, "bond_order": 0.73, "charge": -0.52, "hydrogen_bonds_accepted": 0}, {"atoms": "B2–F3", "group": "F", "length_ang": 1.422, "bond_order": 0.69, "charge": -0.51, "hydrogen_bonds_accepted": 1}, {"atoms": "B2–F4", "group": "F", "length_ang": 1.439, "bond_order": 0.67, "charge": -0.51, "hydrogen_bonds_accepted": 1}, {"atoms": "B2–O6", "group": "OH", "length_ang": 1.44, "bond_order": 0.8, "charge": -0.78, "hydrogen_bonds_accepted": 1}]}], "barrier": {"at_25_C_kJ_per_mol": {"ωB97M-V": 139.0, "PBE0-D3(BJ)": 146.6, "r²SCAN-D4": 134.0, "LC-ωPBE-D3(BJ)": 151.9, "CCSD(T)": 144.6, "ωB97M-V in C-PCM": 139.8}, "range_over_the_methods_kJ_per_mol": 17.9, "that_range_as_percent_of_ωB97M-V's_barrier": 13, "by_ωB97M-V_it_runs": "from the separate reactants to saddle 1", "its_parts_by_ωB97M-V_kJ_per_mol": {"energy_in_a_vacuum": 45.0, "the_continuum": 51.7, "zero_point_energy": -2.4, "thermal_enthalpy": 4.9, "minus_T_times_entropy": 39.9}, "the_same_rise_by_the_structures'_B3LYP-D4_kJ_per_mol": 141.8}, "rates": [{"celsius": 25, "barrier_by_ωB97M-V_kJ_per_mol": 139.0, "log10_of_the_rate_per_second_with_1_mol_per_L_of_etchant": {"ωB97M-V": -11.6, "PBE0-D3(BJ)": -12.9, "r²SCAN-D4": -10.7, "LC-ωPBE-D3(BJ)": -13.8, "CCSD(T)": -12.5, "ωB97M-V in C-PCM": -11.7}, "log10_of_the_dilute_rate_constant_from_the_separate_reactants_by_ωB97M-V_L_per_mol_s": -11.6}, {"celsius": 80, "barrier_by_ωB97M-V_kJ_per_mol": 147.3, "log10_of_the_rate_per_second_with_1_mol_per_L_of_etchant": {"ωB97M-V": -8.9, "PBE0-D3(BJ)": -10.0, "r²SCAN-D4": -8.2, "LC-ωPBE-D3(BJ)": -10.8, "CCSD(T)": -9.7, "ωB97M-V in C-PCM": -9.0}}], "another_path": {"mechanism": "dissociative: the bond breaks before the new group binds", "points": ["the reactants' complex", {"point": "held point 1", "what": "No lower saddle was found for this part, in which B2–F5 breaks. In its place this is the structure relaxed with B2–F5 held apart, from which DFT falls to the bonded side when it's let go.", "force_left_on_that_bond_eV_per_ang": 0.13, "free_energy_at_25_C_kJ_per_mol": {"ωB97M-V": 144.0, "PBE0-D3(BJ)": 147.2, "r²SCAN-D4": 141.0, "LC-ωPBE-D3(BJ)": 151.6, "CCSD(T)": 143.5, "ωB97M-V in C-PCM": 155.9}, "energy_without_thermal_terms_by_ωB97M-V_kJ_per_mol": 107.6, "centre": "B2", "centre's_charge": 1.24, "centre's_neighbours": [{"atoms": "B2–F5", "group": "F, which leaves", "length_ang": 3.006, "bond_order": 0.04, "charge": -0.62, "hydrogen_bonds_accepted": 3}, {"atoms": "B2–F1", "group": "F", "length_ang": 1.32, "bond_order": 0.89, "charge": -0.43, "hydrogen_bonds_accepted": 0, "angle_from_the_leaving_atom": 88}, {"atoms": "B2–F3", "group": "F", "length_ang": 1.32, "bond_order": 0.89, "charge": -0.43, "hydrogen_bonds_accepted": 0, "angle_from_the_leaving_atom": 93}, {"atoms": "B2–F4", "group": "F", "length_ang": 1.318, "bond_order": 0.89, "charge": -0.42, "hydrogen_bonds_accepted": 0, "angle_from_the_leaving_atom": 92}], "other_imaginary_modes_counted_as_real_per_cm": ["32i"]}, {"point": "held point 2", "what": "No lower saddle was found for this part, in which B2–O9 forms and H13 moves from F7 to F5. In its place this is the structure relaxed with B2–O9 held apart, from which DFT falls to the bonded side when it's let go.", "force_left_on_that_bond_eV_per_ang": 0.09, "free_energy_at_25_C_kJ_per_mol": {"ωB97M-V": 150.1, "PBE0-D3(BJ)": 151.8, "r²SCAN-D4": 145.6, "LC-ωPBE-D3(BJ)": 156.7, "CCSD(T)": 152.0, "ωB97M-V in C-PCM": 157.2}, "energy_without_thermal_terms_by_ωB97M-V_kJ_per_mol": 112.5, "centre": "B2", "centre's_charge": 1.24, "centre's_neighbours": [{"atoms": "B2–F5", "group": "F, which leaves", "length_ang": 4.378, "bond_order": 0, "charge": -0.65, "hydrogen_bonds_accepted": 2}, {"atoms": "B2–F1", "group": "F", "length_ang": 1.32, "bond_order": 0.89, "charge": -0.43, "hydrogen_bonds_accepted": 0, "angle_from_the_leaving_atom": 93}, {"atoms": "B2–F3", "group": "F", "length_ang": 1.318, "bond_order": 0.89, "charge": -0.42, "hydrogen_bonds_accepted": 0, "angle_from_the_leaving_atom": 37}, {"atoms": "B2–F4", "group": "F", "length_ang": 1.32, "bond_order": 0.89, "charge": -0.43, "hydrogen_bonds_accepted": 0, "angle_from_the_leaving_atom": 139}, {"atoms": "B2–O9", "group": "OH₂", "length_ang": 3.097, "bond_order": 0.04, "charge": -0.81, "hydrogen_bonds_accepted": 1, "angle_from_the_leaving_atom": 64}]}, "the products' complex"], "barrier_at_25_C_kJ_per_mol": {"ωB97M-V": 150.1, "PBE0-D3(BJ)": 151.8, "r²SCAN-D4": 145.6, "LC-ωPBE-D3(BJ)": 156.7, "CCSD(T)": 152.0, "ωB97M-V in C-PCM": 157.2}}, "net_reaction": {"about": "That bond's reaction with the neutral reagent, between separate molecules in the continuum with no explicit water, each at 1 mol/L but for water, which is pure. Against eight measured equilibria, ωB97M-V's net reactions are 28 kJ/mol (109%) too favourable for the four in which HF replaces a borate's OH, and 6 (47%) off on average for the rest. Against the NBS tables (Wagman et al., J. Phys. Chem. Ref. Data 11, Suppl. 2, 1982), ωB97M-V in SMD hydrates a lone HF 14 kJ/mol (43%) too weakly, and a water 4 kJ/mol (16%) too strongly, which by itself makes the side with HF too high.", "smiles": "F[B-](F)(F)F + O >> F + O[B-](F)(F)F", "free_energy_at_25_C_kJ_per_mol": {"ωB97M-V": 49.3, "PBE0-D3(BJ)": 49.4, "r²SCAN-D4": 52.0, "LC-ωPBE-D3(BJ)": 48.9, "CCSD(T)": 50.0, "ωB97M-V in C-PCM": 50.6}, "energy_without_thermal_terms_by_ωB97M-V_kJ_per_mol": 57.1}, "other_saddles_or_held_points": {"about": "These are the structures' own B3LYP-D4 energies, with no thermal terms, above the reactants' complex. None is on the paths above.", "list": [{"between": ["the products' complex", "an intermediate with the bond broken and nothing in its place"], "is_a_saddle": false, "energy_kJ_per_mol": 136.7, "changing_bonds_ang": ["B–O 3.10"]}, {"between": ["the reactants' complex", "an intermediate with the bond broken and nothing in its place"], "is_a_saddle": false, "energy_kJ_per_mol": 137.4, "changing_bonds_ang": ["B–F 3.01"]}]}, "starts_in_the_search": 8516, "series": ["B⁻–F, with OH or F on the centre, in which what changes is the number of F groups on the centre", "[BF₃–F]⁻ with each etchant"], "structures_ang": {"the separate cluster": ["F -1.068 -0.885 -0.259", "B 0.000 0.000 0.000", "F 0.230 0.066 1.390", "F 1.164 -0.465 -0.647", "F -0.326 1.285 -0.484"], "the reactants' complex": ["F 0.005 -0.863 1.999", "B -1.392 -0.960 1.935", "F -1.900 -1.543 3.102", "F -1.951 0.333 1.772", "F -1.756 -1.756 0.813", "O 1.972 1.577 0.240", "F -1.129 0.716 -2.427", "O 2.173 -0.930 -0.794", "O -0.345 -1.370 -1.557", "O -0.702 2.091 -0.065", "H 1.005 1.788 0.172", "H 2.168 1.595 1.189", "H -0.837 -1.553 -0.731", "H 2.154 -0.014 -0.411", "H 2.783 -0.880 -1.546", "H -0.792 -0.201 -2.058", "H 0.608 -1.237 -1.279", "H -0.899 1.683 -0.933", "H -1.164 1.523 0.580"], "saddle 1": ["F -1.494 -0.583 0.510", "B -1.711 0.553 -0.158", "F -2.930 1.091 -0.164", "F -0.714 1.144 -0.814", "F -2.254 -0.653 -2.047", "O 1.501 -1.203 0.912", "F -0.488 -1.892 -2.804", "O 1.588 1.379 1.790", "O -1.110 1.874 1.760", "O 1.839 -1.188 -1.796", "H 0.563 -1.416 1.029", "H 1.629 -1.193 -0.072", "H -1.400 -1.256 -2.416", "H 1.616 0.434 1.489", "H 2.023 1.383 2.656", "H -1.501 1.527 2.576", "H -0.138 1.719 1.858", "H 2.017 -0.289 -2.109", "H 0.965 -1.432 -2.199"], "the products' complex": ["F -2.621 -1.745 1.833", "B -1.581 -1.166 1.072", "F -1.859 -1.358 -0.310", "F -1.604 0.250 1.331", "F -0.206 2.304 -1.974", "O -0.295 -1.743 1.364", "F 2.506 1.042 0.597", "O -0.006 -0.445 -2.249", "O 1.684 -0.994 -0.245", "O 0.132 2.185 0.399", "H 0.987 -1.306 0.405", "H -0.071 -1.680 2.304", "H -0.066 2.270 -0.947", "H -0.093 0.531 -2.267", "H -0.768 -0.748 -1.721", "H 1.155 -0.776 -1.067", "H 2.134 0.059 0.192", "H 1.045 1.822 0.534", "H -0.474 1.498 0.749"], "held point 1": ["F 0.880 0.546 2.688", "B -0.286 0.652 2.078", "F -1.295 -0.115 2.445", "F -0.455 1.554 1.132", "F 0.706 -1.372 0.090", "O 1.254 2.344 -1.742", "F 2.378 0.129 -0.468", "O 0.840 -2.892 2.285", "O -1.677 -0.813 -0.898", "O -1.450 1.670 -2.034", "H 0.306 2.104 -1.856", "H 1.651 1.572 -1.294", "H 1.628 -0.553 -0.213", "H 0.649 -2.297 3.025", "H 0.796 -2.314 1.486", "H -0.784 -1.059 -0.549", "H -1.899 -1.504 -1.540", "H -1.690 1.591 -2.969", "H -1.553 0.756 -1.665"], "held point 2": ["F -2.579 1.261 -0.028", "B -1.676 0.987 -0.951", "F -1.413 -0.266 -1.264", "F -1.071 1.967 -1.596", "F -0.724 -2.923 0.773", "O -0.261 3.560 1.249", "F -0.982 -1.042 2.042", "O 0.841 -2.566 -1.331", "O 0.586 0.963 1.164", "O 1.854 -0.035 -1.084", "H -0.921 3.688 0.553", "H 0.005 2.610 1.173", "H -0.860 -1.970 1.416", "H 1.514 -3.262 -1.304", "H 0.266 -2.732 -0.540", "H 1.055 0.606 0.373", "H 0.017 0.229 1.490", "H 1.537 -0.968 -1.181", "H 2.812 -0.107 -0.954"]}, "run_times": ["search by a learned potential (OrbMol-v2) plus a model of solvation, 2 runs (14 to 19 atoms): 386 to 848 s each on 16 vCPUs (AMD EPYC).", "convergence of saddles, with the descents to their ends, by B3LYP-D4 in C-PCM water, in PySCF, 5 runs (19 atoms): 394 to 1,266 s each on 8 vCPUs (AMD EPYC, Intel Xeon).", "relaxation of the lowest candidates by B3LYP-D4 in C-PCM water, in PySCF, 3 runs (19 atoms): 267 to 649 s each on 8 vCPUs (AMD EPYC).", "vibrations by B3LYP-D4 in C-PCM water, in PySCF, 5 runs (19 atoms): 255 to 313 s each on 16 vCPUs (AMD EPYC, Intel Xeon).", "def2-TZVPD single points in PySCF, in four functionals in SMD water, and in ωB97M-V also in C-PCM and a vacuum, 13 runs (2 to 19 atoms): 11 to 493 s each on 4 vCPUs (AMD EPYC).", "search by a learned potential (OrbMol-v2) plus a model of solvation, 4 runs (2 to 6 atoms): 10 to 22 s each on 4 vCPUs (AMD EPYC).", "relaxation of the lowest candidates by B3LYP-D4 in C-PCM water, in PySCF, 5 runs (2 to 14 atoms): 12 to 144 s each on 4 vCPUs (AMD EPYC).", "vibrations by B3LYP-D4 in C-PCM water, in PySCF, 5 runs (2 to 14 atoms): 7 to 233 s each on 4 vCPUs (AMD EPYC)."]}